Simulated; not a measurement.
{"formula": "Rh2FeSb", "space_group": "I4/mmm", "property": "magnetocrystalline anisotropy and orbital moments", "method": {"name": "r²SCAN with spin–orbit coupling, in the projected form, by second variation, summed by tetrahedra", "program": "dft", "known_error": "On 20 ferromagnetic metals in our tests, given their measured structures and orders, it had the measured easy direction for 16 and the anisotropy constant within a factor of two for 10, but another order can reverse its sign. r²SCAN has no unique form for spins that can tilt. On 60 random magnets with small cells, in the DFT code but with smearing, older PAW data and coarser k-meshes, the spin–orbit part in its multicollinear form, which we trust less, differed from the projected form's by a median of 21%, and had the other sign for 6. In the projected form, second variation came within 10% of self-consistent runs for 56 of the 58 of those that had both."}, "notes": ["The anisotropy is for 0 K, and includes the dipolar energy. We haven't tested the orbital moments against measurements.", "The remaining notes are on the crystal's structure and ground state.", "r²SCAN puts the magnetic metals Cr, Fe and Co too low in energy beside many of their compounds, so one that has been made can seem unstable, most of all where that element is among its competing phases.", "r²SCAN can give a metal moments that are too large, or that the real one lacks, and can choose the wrong order."], "caution": "Some of these results are doubtful; see the notes after them.", "values": {"anisotropy_constant_MJ_per_m3": 0.0077, "anisotropy_energy_meV_per_magnetic_atom": 0.0029, "easy_axis": "c", "direction_is_clear_of_the_k_point_error": false, "spin_magnetisation_T": 0.7, "orbital_moments_μB": {"spins along c": {"Rh": 0.008, "Fe": 0.072, "Sb": 0.002}, "spins along a": {"Rh": 0.007, "Fe": 0.046, "Sb": 0.001}}}, "measured": ["Measured on Rh2FeSb (phase not stated): saturation moment per atom 0.7 μB (77 K, in 7 kOe)."], "structure": {"cell": {"a": 4.029, "c": 7.327}, "sites": [["Rh", "4d", 0, 0.5, 0.25], ["Fe", "2a", 0, 0, 0], ["Sb", "2b", 0, 0, 0.5]], "relaxed_in": "r²SCAN", "starting_structure": "a calculated one from the Materials Cloud three-dimensional crystals database, as copied in the data set Massive Atomic Diversity"}, "ground_state": {"method": "r²SCAN", "program": "dft", "energy_above_hull_meV_per_atom": 115, "magnetic_order": "ferromagnetic"}, "notes_on_the_results": {"notes": ["Spin–orbit coupling is added to the collinear state by second variation. In r²SCAN the spin moments within atomic spheres are Rh 0.24, Fe 3.20 μB.", "The easy axis comes out as c. Spins at right angles to it, along a, cost 0.0029 meV per magnetic atom more, so K = 0.0077 MJ/m³, to within about 0.0373 from the k-points and how they are summed. K is too near its error, so which direction is easier isn't settled.", "In meV per magnetic atom, the energy along a less that along c is made of −0.0059 from spin–orbit coupling in second variation with smearing, +0.0051 from removing the smearing and +0.0037 from the dipolar fields between the atoms (without a sample's shape). Half the change in each element's spin–orbit energy is Rh −0.4913, Fe +0.4842, Sb −0.0091. That splits what two elements cause together equally between them, and would add up to the first part if second order were exact. The shares leave out what removing the smearing adds, so they are at best a rough guide to which element causes the anisotropy.", "Orbital moments are means over a site's atoms, projected on orthogonalised (Löwdin) atomic orbitals, in second variation, and positive where parallel to the atom's spin.", "The anisotropy field 2|K|/M would be 0.0277 T and the hardness 0.14, but no field, magnetic hardness or energy product is given as a value, since K's sign isn't settled.", "The elements' parts nearly cancel, so second variation may be far off a self-consistent result.", "The dipolar part is summed over the spin density of the run without spin–orbit coupling. It leaves out each atom's field on itself, taking an atom to be all the points that lie nearest to it. With touching spheres as the atoms, it would be +0.0045 meV per magnetic atom, in place of +0.0037.", "In its projected form, r²SCAN sees the spin density only along the direction that is being tested, so a tilt of the spins away from that direction has no exchange field.", "By the DFT code's own check, second variation's spin–orbit part may be off even in sign, through terms of higher order in the coupling or too coarse a k-mesh.", "The finest k-mesh has 5,832 points. The directions' energies are summed on it by tetrahedra, which have no smearing but converge more slowly with the k-mesh. The density, the spin and orbital moments and the elements' shares have a Gaussian smearing of 0.1 eV. The PAW data and the cutoff, of 561 eV, are the defaults of the DFT code."]}, "run_times": {"this_property": ["r²SCAN single point (4 atoms, 9×9×9 k-mesh, spin-polarised): 22 s on 4 vCPUs (Intel Xeon).", "NumPy and SciPy, dipolar sum over the spin density: 2 s on 4 vCPUs (Intel Xeon).", "r²SCAN single point with force-theorem magnetic anisotropy, continued from the converged state (4 atoms, 9×9×9 k-mesh, 18×18×18 k-mesh for the non-self-consistent bands, spin-polarised): 2.6 min on 4 vCPUs (Intel Xeon).", "Together these used 12 vCPU-minutes."]}}